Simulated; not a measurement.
{"formula": "LiHCl2", "space_group": "Cm", "property": "band gap", "method": {"name": "HSE06, without phonons or spin–orbit coupling, but for the values that name the coupling", "program": "dft"}, "values": {"band_gap_eV": 7.2, "gap_type": "direct", "valence_top_at": "Γ", "conduction_bottom_at": "Γ", "least_direct_gap_eV": 7.2, "band_gap_with_spin_orbit_eV": 7.18}, "structure": {"cell": {"a": 6.631, "b": 3.895, "c": 6.775, "beta": 119.38}, "sites": [["Li", "2a", 0, 0, 0], ["H", "2a", 0.255, 0, 0.5591], ["Cl", "2a", 0.2802, 0, 0.8828], ["Cl", "2a", 0.3102, 0, 0.3965]], "relaxed_in": "r²SCAN+rVV10", "starting_structure": "a calculated one from the Alexandria database"}, "ground_state": {"method": "r²SCAN+rVV10", "program": "dft", "energy_above_hull_meV_per_atom": 38, "band_gap_eV": 6.39, "magnetic_order": "none"}, "notes_on_the_results": {"notes": ["The gap with spin–orbit coupling is HSE06's, less the 0.02 eV that the coupling takes from the gap in r²SCAN on this structure."], "on_the_method": {"known_error": "In our tests on 19 halides to which it gave over 6 eV, HSE06 was 2 eV narrower than the measured gap on average."}}, "run_times": {"this_property": ["HSE06 single point with band energies (4 atoms, 75 k-points, bands at 5 k-points): 9 s on 16 vCPUs (Intel Xeon).", "r²SCAN single point, 2 runs (4 atoms): 7 s (120 k-points) and 15 s (600 k-points) on 4 vCPUs (Intel Xeon).", "r²SCAN single point with band energies, 2 runs (4 atoms, 120 k-points): 8 s (bands at 13 k-points) and 14 s (bands at 232 k-points) on 4 vCPUs (Intel Xeon).", "r²SCAN+SOC single point with band energies (4 atoms, 120 k-points, with a search for the band edges over many further k-points): 8 s on 16 vCPUs (Intel Xeon).", "Together these used 7.5 vCPU-minutes.", "Of these, the runs added for a study of the band edges with spin–orbit coupling (methods run: r²SCAN, r²SCAN+SOC) used 5.1 vCPU-minutes.", "A calculation may also rest on runs that weren't added for it."]}}